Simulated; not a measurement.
{"formula": "GdBiCuO4", "space_group": "I4mm", "property": "magnetic ground state among collinear orders", "method": {"name": "r²SCAN+U+rVV10 (U = 3 eV on Cu)", "program": "dft", "known_error": "It can choose the wrong order, or give one to a crystal that really has none, and on three antiferromagnets of divalent Cu in our tests, r²SCAN with a U made the strongest coupling 1.3 to 1.9 times the measured one. Its competing phases and elements may have used any of our builds. Put on one zero, their energies agreed within 0.13 meV per atom in nine of ten, but about one magnetic run in fifty ended in another state."}, "notes": ["The moments are spins alone, and a site's is that within a sphere whose radius is about 0.4 of its atom's shortest bond.", "The values with spin–orbit coupling rest on a further run, with no atom moved and the spins started along c. All the others leave it out.", "In our tests on ten oxides and oxychlorides of divalent Cu, the gap in r²SCAN with a U missed measured ones by 0.4 eV on average, and was from 1.0 too narrow to 0.4 too wide.", "Where Cu is beyond divalent, the gap and the moments can be false: r²SCAN with a U gave both to LaCuO₃, whose films are paramagnetic metals (Wang et al., arXiv:2504.07369, 2025)."], "caution": "Some of these results are doubtful; see the notes after them.", "structure": {"cell": {"a": 3.885, "c": 12.371}, "sites": [["Gd", "2a", 0, 0, 0], ["Bi", "2a", 0, 0, 0.299], ["Cu", "2a", 0, 0, 0.6321], ["O", "4b", 0, 0.5, 0.1206], ["O", "4b", 0, 0.5, 0.3903]], "relaxed_in": "r²SCAN+U+rVV10 (U = 3 eV on Cu)", "starting_structure": "a calculated one, made by putting other elements into a structure from the Materials Project or the Crystallography Open Database and relaxing it with the learned potential PET-OMat"}, "values": {"magnetic_order": "antiferromagnetic", "kind_of_order_is_decided_in_this_method": true, "net_moment_μB_per_formula_unit": 0.0, "site_moments_μB": {"Gd": [6.88, -6.88], "Cu": [0.56, -0.56]}, "with_spin_orbit": {"sizes_of_spin_moments_μB": {"Gd": 6.85, "Cu": 0.56}}, "without_it_on_the_same_k_points": {"sizes_of_spin_moments_μB": {"Gd": 6.88, "Cu": 0.56}}, "list_of_orders": [{"order": "the ground state's order (spins opposed in all of the Cu–Cu pairs at 3.89 Å, half at 6.77 Å, half of the Cu–Gd pairs at 3.20 Å and all at 4.55 Å)", "energy_meV_per_magnetic_atom": -82}, {"order": "spins opposed in all of the Cu–Cu pairs at 3.89 Å, half at 6.77 Å, half of the Cu–Gd pairs at 3.20 Å and none at 4.55 Å", "energy_meV_per_magnetic_atom": -82}, {"order": "spins opposed in half of the Cu–Cu pairs at 3.89 Å, half at 6.77 Å, half of the Cu–Gd pairs at 3.20 Å and all at 4.55 Å", "energy_meV_per_magnetic_atom": -35}, {"order": "Cu opposed to Gd (spins opposed in none of the Cu–Cu pairs at 3.89 Å, none at 6.77 Å, all of the Cu–Gd pairs at 3.20 Å and all at 4.55 Å) (0.4 μB on Cu)", "energy_meV_per_magnetic_atom": -3.7}, {"order": "parallel spins (0.4 μB on Cu)", "energy_meV_per_magnetic_atom": 0}]}, "ground_state": {"method": "r²SCAN+U+rVV10", "program": "dft", "energy_above_hull_meV_per_atom": 31}, "notes_on_the_results": {"notes": ["By their coarse meshes of k-points, the list's energies can be several meV off.", "Cu spins are opposed in all of the Cu–Cu pairs at 3.89 Å and in none at 5.49 Å. Gd spins are opposed in all of the Gd–Gd pairs at 3.89 Å and in none at 5.49 Å. The pairs of Cu spins that O bridges at over 140° are Cu–O–Cu at 3.89 Å (172°), all opposed.", "This is the lowest state found from nine collinear starts. The list's distances and energies, per Gd or Cu atom, are from rougher runs with fewer k-points, on the structure relaxed from parallel spins. With the full k-points, and relaxed only where that promised a gain, this state lies 83 meV per Gd or Cu atom below parallel spins. Relaxing this order promised next to no gain, so its structure is the one to which the parallel start relaxed. The list leaves out further states, from −35 up. In the list, the states at −3.7 and 0 are metals.", "The electrons with a U may settle in several states, and this is the lowest that a search found in this cell."]}}